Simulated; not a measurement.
{"formula": "PdRuTe4", "space_group": "P2_1/c", "property": "band gap", "method": {"name": "HSE06, without phonons or spin–orbit coupling", "program": "dft", "known_error": "In our tests HSE06 closed several narrow gaps, of up to 0.3 eV, and an optical one of 0.75 eV. A zero can also be false where the real crystal has a lower symmetry."}, "notes": ["The calculation keeps the crystal's symmetry, so it could miss a gap that needs orbitals or charges to order, or atoms to pair."], "structure": {"cell": {"a": 6.566, "b": 6.585, "c": 6.545, "beta": 90.88}, "sites": [["Pd", "2a", 0, 0, 0], ["Ru", "2d", 0.5, 0, 0.5], ["Te", "4e", 0.1353, 0.1236, 0.3807], ["Te", "4e", 0.3833, 0.6322, 0.3659]], "relaxed_in": "r²SCAN", "starting_structure": "a calculated one from the Alexandria database"}, "values": {"band_gap_eV": 0.0, "band_gap_with_spin_orbit_eV": null}, "ground_state": {"method": "r²SCAN", "program": "dft", "energy_above_hull_meV_per_atom": 54, "band_gap_eV": 0.0, "band_gap_with_spin_orbit_eV": 0.0, "magnetic_order": "none"}, "notes_on_the_results": {"notes": ["HSE06 with spin–orbit coupling wasn't run, since so plain a metal would have no gap with it either."]}, "run_times": {"this_property": ["HSE06 single point with band energies (12 atoms, 54 k-points, bands at 14 k-points): 53 s on 16 vCPUs (Intel Xeon).", "HSE06 single point (12 atoms, 54 k-points): 31 s on 16 vCPUs (Intel Xeon).", "Together these used 22 vCPU-minutes."]}}